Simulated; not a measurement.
{"formula": "Mg(VO)2(PO4)2·4H2O", "space_group": "I4/m", "property": "magnetic ordering temperature, exchange couplings and magnons", "method": {"name": "r²SCAN+U (U = 1 eV on V) fit to collinear orders' energies, with a classical Monte Carlo", "program": "The DFT code and UppASD 6.0.2", "known_error": "On oxides and fluorides with a U it was mostly too low, and came within a quarter of the measured ordering temperature for 7 of 9 in our first test but only 1 of 11 in a second, where it gave 0.1 to 2 times the measured one, and it was far too high for a ferromagnetic iodide."}, "notes": ["These values belong to the calculated collinear order, which may well not be the real one, and another order would have others.", "The couplings are from the energies of collinear orders, with the relaxed crystal held. 14 runs were made, in cells of up to 54 atoms. The k-meshes have 16 to 32 points.", "The model leaves out anisotropy, which can hold a collinear order against a small gain.", "The Curie–Weiss temperature is much rougher than an ordering temperature, and can have the wrong sign where couplings compete.", "A coupling's neighbours are the number of such pairs that an atom of its first site has, on average.", "With the same couplings, quantum spins S would have mean-field and Curie–Weiss temperatures (S + 1)/S times as large as these classical ones.", "With a U the couplings and magnons may still be too strong. Classical spins order too low, which can hide that in the temperature.", "The remaining notes are on the crystal's structure and ground state.", "r²SCAN+U can choose the wrong magnetic order, or give one to a crystal that really has none.", "A U can give moments to a compound with one d electron that really has none, as it does the metal SrVO₃, and VO₂, whose ions really pair."], "caution": "Some of these results are doubtful; see the notes after them.", "values": {"curie_temperature_K": null, "mean_field_temperature_K": null, "curie_weiss_temperature_K": -0.41, "model_keeps_the_order": false, "magnon_bandwidth_meV": null, "mean_spins_with_what_they_induce_μB": {"V": 1.0}, "chief_couplings": [{"pair": "V–V", "distance_Å": 4.48, "neighbours": 4, "J_meV": 0.17}, {"pair": "V–V", "distance_Å": 6.01, "neighbours": 1, "J_meV": -0.01}, {"pair": "V–V", "distance_Å": 6.25, "neighbours": 4, "J_meV": -0.2}, {"pair": "V–V", "distance_Å": 7.41, "neighbours": 1, "J_meV": 0.0}, {"pair": "V–V", "distance_Å": 8.03, "neighbours": 8, "J_meV": 0.0}, {"pair": "V–V", "distance_Å": 8.67, "neighbours": 4, "J_meV": 0.0}, {"pair": "V–V", "distance_Å": 8.84, "neighbours": 4, "J_meV": 0.0}]}, "structure": {"cell": {"a": 6.252, "c": 13.419}, "sites": [["Mg", "2a", 0, 0, 0], ["V", "4e", 0, 0, 0.2761], ["H", "16i", 0.1339, 0.3236, 0.4411], ["P", "4d", 0, 0.5, 0.25], ["O", "4e", 0, 0, 0.1567], ["O", "8h", 0.1833, 0.725, 0], ["O", "16i", 0.0165, 0.3026, 0.3181]], "relaxed_in": "r²SCAN+U (U = 1 eV on V)", "starting_structure": "a calculated one from the Alexandria database"}, "ground_state": {"method": "r²SCAN+U", "program": "dft", "energy_above_hull_meV_per_atom": 0, "magnetic_order": "ferromagnetic", "kind_of_order_is_decided_in_this_method": false}, "notes_on_the_results": {"notes": ["They are fitted to E = −Σ J e·e over pairs of unit vectors, so a positive J favours parallel spins. There are 7 couplings, out to 8.8 Å, which take in those of longer bonds. The fit misses the energies by 0.00 meV per spin, where those energies span 1.1 meV per spin. One of the orders lies 0.45 meV per spin below the calculated order.", "All of one atom's couplings add up to: V −0.11 meV.", "Cooled in UppASD, the model ends in a spiral or canted state, 0.45 meV per spin below this order. In that state the V–V pairs at 4.48 Å that are parallel in this order have a mean cosine of 0.00, and the V–V pairs at 6.25 Å that are parallel in this order have a mean cosine of −1.00.", "In a classical Monte Carlo (UppASD) the cooled state orders at 1.4 K, against 3.1 K in mean field. Since that state isn't the collinear order that was calculated, neither of its temperatures is given as a value. In one direction its order has next to no stiffness, since its layers or chains are hardly coupled or since couplings cancel, and a lone layer or chain of such spins never quite orders. So the Monte Carlo's figure is only an estimate: the temperature at which the order spreads across the finite sample that was simulated, or across one of its layers. Whether and where the real crystal orders would depend on its anisotropy and on quantum fluctuations, which are left out.", "The remaining notes are on the crystal's structure and ground state.", "The magnetic order is undecided, since the lowest states are too close to rank with confidence.", "The gap depends on the order: in r²SCAN+U and on the same k-points, another state, with opposed spins and no net moment, has a gap that is 0.24 eV wider."]}, "run_times": {"this_property": ["r²SCAN+U single point, 2 runs (27 atoms, 32 k-points, spin-polarised): 17 to 26 s each on 4 vCPUs (Intel Xeon).", "r²SCAN+U single point, 12 runs (54 atoms, spin-polarised): from 11 s (16 k-points) to 33 s (18 k-points) on 16 vCPUs (Intel Xeon), summing to 4.0 min.", "UppASD, classical Heisenberg Monte Carlo temperature scan with the model's ground state (2 spins and 26 couplings per cell, supercells of some thousands of spins): 43 s on 16 vCPUs (Intel Xeon).", "Together these used 79 vCPU-minutes."]}}